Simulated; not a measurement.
{"formula": "CsNa2(CO3)2", "space_group": "C2/m", "property": "band gap", "method": {"name": "HSE06, without phonons or spin–orbit coupling", "program": "dft", "known_error": "In our tests HSE06 and r²SCAN disagreed on which magnets are half-metals, as on Co₂MnSi and Co₂FeSi, and we have no test of one spin's gap against measurement."}, "notes": ["HSE06 exaggerates a metal's splitting of the spins, and can make a half-metal of one that really has no such gap, or no moments.", "The calculation keeps the crystal's symmetry, so it could miss a gap that needs orbitals or charges to order, or atoms to pair.", "The remaining notes are on the crystal's structure and ground state.", "r²SCAN can give a metal moments that are too large, or that the real one lacks, and can choose the wrong order."], "caution": "The crystal's structure or ground state is in some doubt; see the notes after the results.", "values": {"band_gap_eV": 0.0, "gap_of_one_spin_eV": 6.86, "sizes_of_the_largest_moments_within_atomic_spheres_μB": {"O": 0.11}}, "structure": {"cell": {"a": 10.566, "b": 5.881, "c": 5.934, "beta": 115.12}, "sites": [["Cs", "2a", 0, 0, 0], ["Na", "4i", 0.3168, 0, 0.6997], ["C", "4i", 0.3553, 0, 0.2647], ["O", "4i", 0.4307, 0, 0.1444], ["O", "8j", 0.1833, 0.3125, 0.6748]], "relaxed_in": "r²SCAN", "starting_structure": "a calculated one from the Alexandria database"}, "ground_state": {"method": "r²SCAN", "program": "dft", "energy_above_hull_meV_per_atom": 55, "band_gap_eV": 0.0, "magnetic_order": "ferromagnetic", "kind_of_order_is_decided_in_this_method": false}, "notes_on_the_results": {"notes": ["It is a half-metal in HSE06: the majority spin has a gap of 6.86 eV, with the Fermi level about 1.3 eV above the gap's lower edge.", "In r²SCAN it is a half-metal too.", "The remaining notes are on the crystal's structure and ground state.", "The magnetic order is undecided, since a rougher run with opposed spins, which are slight within the atomic spheres, ended near or below parallel spins and wasn't followed up.", "The ground state's Fermi level lies about 0.2 eV above a gap of about 0.4 eV, with 1 electron between them for every 11 atoms, and about 0.2 eV below a gap of about 4.9 eV, with 1 hole between them for every 11 atoms. The crystal's carriers and moments are those of holes in its anions' p bands. A functional without exact exchange spreads such holes too far, and so can a hybrid on the same symmetric structure. A real crystal would probably trap them, on single anions or in bonds between two, and not be a magnetic metal."]}, "run_times": {"this_property": ["HSE06 single point with band energies (11 atoms, 100 k-points, bands at 15 k-points, spin-polarised): 42 s on 16 vCPUs (Intel Xeon)."]}}